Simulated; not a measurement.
{"film": "amorphous GeS₂", "gas": "Ne", "method": "Plane-wave PAW DFT in VASP 6.6.1, at Γ, in fixed periodic cells with one neutral molecule or atom of the gas. The learned potential PET-MAD-S 1.6, with D3, proposed the sites and paths, and chose the optimiser's steps. Any structure here was then relaxed on r²SCAN+rVV10's own forces, with a cutoff of 400 eV and VASP's standard PAW datasets for most non-metals. Those settings also gave the vibrations, and leave multiple bonds such as N₂'s about 1% too long. Energies are single points at those structures, with more accurate datasets and a cutoff of 600 eV, in r²SCAN+rVV10, rev-vdW-DF2, PBE0-D3(BJ) and r²SCAN. The last lacks long-range dispersion, and any of them may prefer another site or path than the first's. Spin is assumed to be absent. Energies have no zero-point or thermal term, unless they say so.", "cells": "The film is modelled by 6 periodic cells, with no surface, which were chosen from 10 for a low energy and a wide gap. First a learned NEP potential quenched them from the melt at a median of about 0.5 K/ps under 0.3 GPa, and the learned PET-MAD-S 1.6 annealed those. r²SCAN, in an earlier build of our DFT code, then aged each by keeping whichever of over 100 local disturbances lowered it, and r²SCAN+rVV10 relaxed it to zero stress. This case tried 5 of them, with their atoms relaxed again in VASP.", "check_against_measurements": "This case has no verdict of its own. r²SCAN+rVV10's medians, with zero-point energy, were compared with measurements by marks that were set beforehand. Plain, melt-quenched amorphous SiO₂ passes, against silica glass. For He, Ne, H₂, O₂, Ar and N₂ the barriers to diffusion are off by 0.11 eV (14%) on average, and the permeabilities, at 200 to 1,000 °C, by a factor of 5. With Kr too, the permeabilities' activation energies are off by 0.16 eV (19%). Ar's barriers are too high, and O₂'s and N₂'s too low. SiO₂ of ordinary density that was built by bond switching is too open: its permeabilities are about 30 times too high, and their activation energies just miss their mark of 25%. A looser set of four barriers to diffusion, whose real films may differ from these cells, is off by 44%, and misses its mark of 35%. He's in amorphous ZrSiO₄ is within 1%, and water's is too low by under 10% in SiO₂ and by about a quarter in porous SiCOH, but H₂'s in hydrogenated carbon is six times too high. Against membranes that probably have pores or defects, with no mark, the activation energies of He and H₂ in SiC:H are six to eight times too high, and in the most methylated SiCOH, He's is about 20% too high and CO₂'s a third of the measured one. So a deposited film may pass a gas far more easily than these cells do.", "known_errors": "These are of the barrier to permeation in r²SCAN+rVV10, with percentages of the values' mean size. A case's cells scatter by 0.42 eV (37%) on average, as a standard deviation, so a median of five is itself rough. In cells of 22 films, nearly all of light elements, eight k-points or single points in a second code (our DFT code) each moved it by under 0.01 eV (under 1%) on average. Relaxing at the final settings moved it by 0.02 eV (1%), mostly through one cell that fell by a fifth. In the learned potential, eight copies of the cell with one molecule lowered it by 0.04 eV (3%) on average, and by up to 0.12 eV, in the 20 that converged. A harder search from another seed gave the same value, to 0.03 eV, in 24 of 28 cells, a lower one in two, a higher one in one, and no path in one. ", "film_alone": {"atoms_in_a_cell": {"Ge": 34, "S": 68}, "density_g_per_cm3": 2.72, "median_gap_at_Γ_eV": {"r²SCAN+rVV10": 1.5, "rev-vdW-DF2": 1.31, "PBE0-D3(BJ)": 2.79, "r²SCAN": 1.51}}, "definitions": "A cell's path is the lowest that was found on which the gas can go on without end, in any one direction, through the periodic film. A window is a narrow place between two voids, and a top is a maximum of the energy along a path. The barrier to permeation is the highest top's energy minus the free gas's, and is negative where the whole path lies below that. The barrier to diffusion is that top's energy minus the cell's lowest site's, for a gas that has come to equilibrium among the sites. The gas has to stay whole, with no new covalent bond, though it may bind to a metal's ion, and H₂O, NH₃, HF and H₂ to any cation. Nothing here includes pinholes, cracks, grain boundaries, pores wider than a cell or transport after a reaction, any of which can carry far more in a real film. The potential searched the windows, dropping any hop in which the gas reacts, and it alone shows that a path joins up. DFT converged those of its tops that could be the highest, and their rivals, and then relaxed to both sides of the highest. A ring is a loop of the film's bonds at that top. The gas is followed in straight lines from the top to the minima on both sides, and may cross the smallest ring well before or after the top, which counts only if that ring is still whole. A larger ring is also named if one was found around the gas at the top. A top's lowest vibration is taken for the one along the path, and is left out. The gas's vibrations are harmonic, with the film held. One whose force constant is negative or under 0.05 eV/Å² is listed as soft, and is raised to that wherever it's used. The film's strain energy is that of its atoms as they stand, with the gas taken away, minus the relaxed film's. Two of the film's atoms count as bonded up to 0.33 Å beyond their covalent radii's sum, but not a metal to a metal, Si or Ge, nor two cations that only share an edge. A bond is listed as broken or made only if their distance also changes by more than 0.5 Å.", "cells_with_a_value": 5, "doubts": ["Some of these results are doubtful; see the notes after them."], "median_barrier_to_permeation_eV": {"r²SCAN+rVV10": 0.2, "rev-vdW-DF2": 0.29, "PBE0-D3(BJ)": 0.3, "r²SCAN": 0.29}, "methods_with_dispersion_agree_on_that": {"on_the_sign": true, "spread_eV": 0.1, "as_a_percent_of_r²SCAN+rVV10's": 50}, "median_barrier_to_diffusion_eV": {"r²SCAN+rVV10": 0.3, "rev-vdW-DF2": 0.35, "PBE0-D3(BJ)": 0.34, "r²SCAN": 0.31}, "r²SCAN+rVV10's_medians_with_the_gas's_zero-point_energy_eV": {"permeation": 0.22, "diffusion": 0.31}, "rough_permeability": {"about": "By transition-state theory at each cell's highest top alone: (kT/h) × (q_top/q_gas) × exp(−E/kT) × L²/(3V) ÷ RT. E is the barrier to permeation with no zero-point energy, L the path's repeat and V the cell's volume. q_top is the partition function of the gas's vibrations there, less the lowest, and q_gas the free ideal gas's in a unit volume, both from the bottoms of their wells. Every method takes r²SCAN+rVV10's vibrations. For a dilute gas, the flux through a film is this times the difference in pressure, divided by the thickness. It leaves out other paths and tops, tunnelling, the film's own motion and any change in the film on heating. It's therefore uncertain by a power of ten at best, and by many where the barrier is high, the film is cold or the cells differ.", "median_log10_of_mol_per_m_s_Pa": {"25 °C": {"r²SCAN+rVV10": -16.9, "rev-vdW-DF2": -18.4, "PBE0-D3(BJ)": -18.6, "r²SCAN": -18.5}, "200 °C": {"r²SCAN+rVV10": -15.6, "rev-vdW-DF2": -16.5, "PBE0-D3(BJ)": -16.6, "r²SCAN": -16.5}, "400 °C": {"r²SCAN+rVV10": -14.8, "rev-vdW-DF2": -15.5, "PBE0-D3(BJ)": -15.6, "r²SCAN": -15.5}}, "r²SCAN+rVV10's_in_each_cell": {"25 °C": [-19.3, -18.0, -16.9, -14.9, -16.2], "200 °C": [-17.2, -16.4, -15.6, -14.2, -15.2], "400 °C": [-16.2, -15.5, -14.8, -13.9, -14.7]}}, "by_cell": {"cell 1": {"search": "The potential tried 74 windows and relaxed 48 hops among 37 sites, in 17,105 force calls. The path repeats after 13.9 Å. DFT was run at 5 of its 8 tops, and at 5 of rival paths.", "highest_top": {"energy_above_the_free_gas_eV": {"r²SCAN+rVV10": 0.31, "rev-vdW-DF2": 0.4, "PBE0-D3(BJ)": 0.38, "r²SCAN": 0.4}, "r²SCAN+rVV10": {"it_is": "the highest of a few structures that were relaxed across the path, as no saddle converged near the proposed one", "zero-point_energy_above_the_free_gas's_eV": 0.02, "gas's_wavenumbers_per_cm": [150, 200], "nearest_contacts_Å": "Ne···S 2.80, Ne···S 2.82, Ne···S 2.89, Ne···S 2.91, Ne···S 3.36, Ne···Ge 3.67", "gas's_Bader_charge": -0.05, "from_its_centre_to_the_untouched_film's_nearest_atom_Å": 2.5, "film's_largest_move_Å": "S 0.35", "film's_strain_energy_eV": 0.15, "film's_bonds_changed": "none", "film's_atoms_within_4_Å_of_that_centre": "S -2.56 0.59 -0.96; S 2.05 -1.48 1.25; S 0.47 2.84 0.24; S -0.18 -2.65 -1.20; S 2.50 1.13 -1.94; Ge 2.60 2.58 -0.20"}}, "barrier_to_diffusion_eV": {"r²SCAN+rVV10": 0.44, "rev-vdW-DF2": 0.48, "PBE0-D3(BJ)": 0.45, "r²SCAN": 0.45}, "the_step_across_that_top_in_r²SCAN+rVV10": {"gas's_move_Å": 3.8, "film's_largest_move_Å": 0.4, "smallest_ring_found_that_the_gas_passes_through": "our search found none, but can miss a large one", "top_above_the_minima_on_its_two_sides,_at_the_relaxations'_settings_eV": [0.36, 0.14]}}, "cell 2": {"search": "The potential tried 73 windows and relaxed 39 hops among 29 sites, in 15,460 force calls. The path repeats after 13.5 Å. DFT was run at 4 of its 5 tops, and at 6 of rival paths.", "highest_top": {"energy_above_the_free_gas_eV": {"r²SCAN+rVV10": 0.25, "rev-vdW-DF2": 0.31, "PBE0-D3(BJ)": 0.33, "r²SCAN": 0.34}, "r²SCAN+rVV10": {"it_is": "the highest of a few structures that were relaxed across the path, as no saddle converged near the proposed one", "zero-point_energy_above_the_free_gas's_eV": 0.02, "gas's_wavenumbers_per_cm": [80, 200], "nearest_contacts_Å": "Ne···S 2.84, Ne···S 2.86, Ne···S 3.04, Ne···S 3.04, Ne···Ge 3.68, Ne···S 3.77", "gas's_Bader_charge": -0.04, "from_its_centre_to_the_untouched_film's_nearest_atom_Å": 2.4, "film's_largest_move_Å": "S 0.47", "film's_strain_energy_eV": 0.17, "film's_bonds_changed": "none", "film's_atoms_within_4_Å_of_that_centre": "S 0.09 2.16 1.84; S 0.19 -1.65 -2.33; S -2.79 0.46 1.10; S 2.51 -1.70 0.25; Ge -1.09 -0.23 -3.51; S -0.07 1.73 -3.35; Ge -2.07 2.18 2.34; S -2.88 -2.48 -0.46; S 2.77 2.71 -0.36; Ge -1.31 -3.20 -1.85; Ge 1.16 1.22 3.59"}}, "barrier_to_diffusion_eV": {"r²SCAN+rVV10": 0.38, "rev-vdW-DF2": 0.41, "PBE0-D3(BJ)": 0.4, "r²SCAN": 0.38}, "the_step_across_that_top_in_r²SCAN+rVV10": {"gas's_move_Å": 4.4, "film's_largest_move_Å": 0.3, "smallest_ring_found_that_the_gas_passes_through": "Ge₈S₈", "larger_ring_found_around_the_gas_at_the_top": "Ge₉S₈", "top_above_the_minima_on_its_two_sides,_at_the_relaxations'_settings_eV": [0.34, 0.11]}}, "cell 3": {"search": "The potential tried 75 windows and relaxed 44 hops among 27 sites, in 19,653 force calls. The path repeats after 20.0 Å. DFT was run at 5 of its 8 tops, and at 11 of rival paths. It found a dip beside the highest, and so searched on beyond that.", "highest_top": {"energy_above_the_free_gas_eV": {"r²SCAN+rVV10": 0.2, "rev-vdW-DF2": 0.29, "PBE0-D3(BJ)": 0.3, "r²SCAN": 0.29}, "r²SCAN+rVV10": {"it_is": "the highest of a few structures that were relaxed across the path, as no saddle converged near the proposed one", "zero-point_energy_above_the_free_gas's_eV": 0.02, "gas's_wavenumbers_per_cm": [90, 200], "nearest_contacts_Å": "Ne···S 2.75, Ne···S 2.92, Ne···S 2.96, Ne···S 3.20, Ne···S 3.23, Ne···Ge 3.25", "gas's_Bader_charge": -0.04, "from_its_centre_to_the_untouched_film's_nearest_atom_Å": 2.39, "film's_largest_move_Å": "S 0.45", "film's_strain_energy_eV": 0.14, "film's_bonds_changed": "none", "film's_atoms_within_4_Å_of_that_centre": "S -1.19 -0.99 -2.27; S 1.62 1.58 1.84; S 0.45 -2.06 2.08; S -1.46 2.84 0.23; S -0.77 0.87 -3.02; Ge 0.99 -0.13 3.09; S 3.13 -1.06 -0.23; S -2.99 1.51 -0.17; Ge 3.46 0.95 0.77"}}, "barrier_to_diffusion_eV": {"r²SCAN+rVV10": 0.3, "rev-vdW-DF2": 0.35, "PBE0-D3(BJ)": 0.34, "r²SCAN": 0.31}, "the_step_across_that_top_in_r²SCAN+rVV10": {"gas's_move_Å": 4.0, "film's_largest_move_Å": 0.4, "smallest_ring_found_that_the_gas_passes_through": "Ge₁₁S₁₁", "top_above_the_minima_on_its_two_sides,_at_the_relaxations'_settings_eV": [0.29, 0.01]}}, "cell 4": {"search": "The potential tried 72 windows and relaxed 29 hops among 38 sites, in 6,423 force calls. The path repeats after 20.7 Å. DFT was run at 7 of its 7 tops, and at 4 of rival paths.", "highest_top": {"energy_above_the_free_gas_eV": {"r²SCAN+rVV10": 0.08, "rev-vdW-DF2": 0.14, "PBE0-D3(BJ)": 0.13, "r²SCAN": 0.18}, "r²SCAN+rVV10": {"it_is": "a converged saddle", "zero-point_energy_above_the_free_gas's_eV": 0.02, "gas's_wavenumbers_per_cm": [110, 140], "nearest_contacts_Å": "Ne···S 2.94, Ne···S 2.96, Ne···S 3.02, Ne···S 3.33, Ne···Ge 3.46, Ne···Ge 3.67", "gas's_Bader_charge": -0.04, "from_its_centre_to_the_untouched_film's_nearest_atom_Å": 2.63, "film's_largest_move_Å": "S 0.32", "film's_strain_energy_eV": 0.07, "film's_bonds_changed": "none", "film's_atoms_within_4_Å_of_that_centre": "S -0.93 -0.64 2.72; S -2.17 -0.21 -2.00; S 2.49 1.46 -0.88; S 1.35 -1.58 -2.60; Ge -0.44 -0.46 -3.40; Ge 3.53 0.59 0.81; Ge 2.93 -0.03 -2.50; S 3.43 -1.61 0.81"}}, "barrier_to_diffusion_eV": {"r²SCAN+rVV10": 0.21, "rev-vdW-DF2": 0.21, "PBE0-D3(BJ)": 0.19, "r²SCAN": 0.22}, "the_step_across_that_top_in_r²SCAN+rVV10": {"gas's_move_Å": 4.8, "film's_largest_move_Å": 0.2, "smallest_ring_found_that_the_gas_passes_through": "Ge₉S₉", "top_above_the_minima_on_its_two_sides,_at_the_relaxations'_settings_eV": [0.2, 0.08]}}, "cell 5": {"search": "The potential tried 73 windows and relaxed 24 hops among 26 sites, in 8,042 force calls. The path repeats after 13.7 Å. DFT was run at 5 of its 8 tops, and at 2 of rival paths.", "highest_top": {"energy_above_the_free_gas_eV": {"r²SCAN+rVV10": 0.13, "rev-vdW-DF2": 0.23, "PBE0-D3(BJ)": 0.19, "r²SCAN": 0.24}, "r²SCAN+rVV10": {"it_is": "the highest of a few structures that were relaxed across the path, as no saddle converged near the proposed one", "zero-point_energy_above_the_free_gas's_eV": 0.02, "gas's_wavenumbers_per_cm": [130, 180], "nearest_contacts_Å": "Ne···S 2.78, Ne···S 2.83, Ne···S 2.86, Ne···Ge 3.15, Ne···S 3.25, Ne···Ge 3.48", "gas's_Bader_charge": -0.04, "from_its_centre_to_the_untouched_film's_nearest_atom_Å": 2.69, "film's_largest_move_Å": "S 0.36", "film's_strain_energy_eV": 0.06, "film's_bonds_changed": "none", "film's_atoms_within_4_Å_of_that_centre": "S -1.75 -1.99 0.85; S 0.16 2.82 -0.18; S 2.04 -0.58 -1.91; Ge -2.14 -0.33 2.29; S -0.22 0.38 3.22; Ge -1.36 2.84 1.48; S -3.06 1.42 1.25"}}, "barrier_to_diffusion_eV": {"r²SCAN+rVV10": 0.26, "rev-vdW-DF2": 0.31, "PBE0-D3(BJ)": 0.27, "r²SCAN": 0.28}, "the_step_across_that_top_in_r²SCAN+rVV10": {"gas's_move_Å": 3.4, "film's_largest_move_Å": 0.4, "smallest_ring_found_that_the_gas_passes_through": "our search found none, but can miss a large one", "top_above_the_minima_on_its_two_sides,_at_the_relaxations'_settings_eV": [0.12, 0.11]}}}, "notes_on_the_results": {"doubts": ["In cell 2, 1 of r²SCAN+rVV10's relaxations to a site didn't converge, so a lower site may have been missed.", "In r²SCAN+rVV10 the gas stops in a dip beside cell 3's highest top, and the top beyond that dip wasn't found, so the value is only a lower bound for that path."]}, "run_times": ["r²SCAN+rVV10 relaxation and vibrations of the free gas, in VASP (1 atoms): 50 s on 16 vCPUs (AMD EPYC).", "single points in r²SCAN+rVV10, then rev-vdW-DF2, then r²SCAN, then PBE0-D3(BJ), in VASP, 16 runs (1 to 103 atoms): 209 to 8,133 s each on 16 vCPUs (AMD EPYC, Intel Xeon).", "r²SCAN+rVV10 relaxation of the film alone, in VASP, 8 runs (102 atoms): 590 to 1,858 s each on 16 vCPUs (AMD EPYC, Intel Xeon).", "the search for sites and paths with the learned potential PET-MAD-S 1.6, 5 runs (103 atoms): 598 to 1,615 s each on 16 vCPUs (Intel Xeon).", "r²SCAN+rVV10 relaxation of the gas at a site, in VASP, 20 runs (103 atoms): 296 to 4,690 s each on 16 vCPUs (AMD EPYC, Intel Xeon).", "r²SCAN+rVV10 search for the saddle at a top, in VASP, 55 runs (103 atoms): 1,093 to 17,533 s each on 16 vCPUs (AMD EPYC, Intel Xeon).", "r²SCAN+rVV10 relaxations from both sides of the highest top, in VASP, 5 runs (103 atoms): 2,856 to 4,381 s each on 16 vCPUs (AMD EPYC, Intel Xeon).", "single points in r²SCAN+rVV10, in VASP, 10 runs (102 atoms): 502 to 1,013 s each on 16 vCPUs (AMD EPYC, Intel Xeon).", "r²SCAN+rVV10 vibrations of the gas in the held film, in VASP, 10 runs (103 atoms): 1,196 to 2,238 s each on 16 vCPUs (AMD EPYC, Intel Xeon)."]}